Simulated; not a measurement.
{"title": "B in place of In, by its depth in H-covered InP(001)-2×2", "sort": "surface segregation", "process": "epitaxy on InP from the vapour, or its doping, pretreatment or contamination", "equation": "B (deep) + In (shallow) → B (shallow) + In (deep)", "surface": "H-covered InP(001)-2×2: rows of P dimers. One atom of each dimer bears H.", "series": [{"series": "surface segregation, as the dopant changes (its sublattice: cation sites; crystal: InP; face: (001)-2×2; cover: H)", "what_changes": "the dopant", "here": "B"}, {"series": "surface segregation, as the crystal changes (dopant: B; its sublattice: cation sites; face: (001)-2×2; cover: H)", "what_changes": "the crystal", "here": "InP"}], "method": {"slab": "The slab has 15 atomic layers, and was built at the bulk's r²SCAN+rVV10 lattice constants. Its lowest two layers are held, as is the underside's ending of H on three dangling bonds in four. The top's reconstruction and cover were chosen, and weren't tested against others. The dopant was relaxed from the lattice's sites. No other form, such as an interstitial, was searched for. For this record DFT relaxed all but the 28 held atoms of the slab's 136 (In₅₅BP₆₄H₁₆), in a periodic cell of 11.77 by 11.77 Å at 90° (1.39 nm²) that is 35 Å high.", "dft": "Plane-wave PAW DFT in our DFT code, with a cutoff of 510 eV (around which the plane waves fade out), a 2×2 mesh of k-points shifted from Γ by 0.5 and 0.5 of a step, Gaussian smearing of 0.02 eV and a dipole correction. Structures were converged on r²SCAN+rVV10's own forces, to 0.03 eV/Å unless a doubt says otherwise, by our optimiser, in which a learned potential only chooses the next point. Each energy is then a single point with a search for lower electronic states, magnetic ones included. The values in HSE06-D3(BJ), rev-vdW-DF2, RPBE and ωB97M-V are such single points on r²SCAN+rVV10's structures, and not those methods' own minima or saddles. RPBE has no dispersion term, so can put a state that dispersion binds, as it does a large adsorbed molecule, far too high.", "search": "Each slab was relaxed by DFT from the built lattice, with no search for rebuilt forms, so a lower form may exist."}, "known_errors": ["This sort of step missed our check against measurements. Against 6 measured segregation enthalpies on Si(001) and Ge(001), r²SCAN+rVV10 was off by 0.29 eV on average (53% of their mean size), and too low in 4. On the same structures the error was 0.30 eV (53%) in HSE06-D3(BJ), 0.26 eV (47%) in rev-vdW-DF2, 0.28 eV (51%) in RPBE. Of 9 differences over 0.3 eV between those cases, r²SCAN+rVV10 had the right sign in 8, and was off by 0.39 eV (72%) on average. The references are all one laboratory's, from growth that may not have reached equilibrium, and no compound was checked.", "On our structures, mostly of non-metals, VASP's single points repeated 133 of r²SCAN+rVV10's barriers to 0.008 eV on average (1% of their mean size), and 159 reaction energies to 0.012 eV (1%). A finer k-mesh moved such values by under 0.01 eV on average (under 1%), and by 0.17 eV at most.", "Segregation energies can depend more on the k-mesh than that average, where the dopant gives a carrier. A dopant can also give its carrier to the surface's own states, and its energy then needn't have levelled off by the deep reference's layer.", "Energies are electronic ones, extrapolated to no smearing, with no zero-point, thermal or entropy terms and no spin–orbit coupling. They hold for this slab and coverage, and the slab's size wasn't varied for this case."], "values": [{"quantity": "segregation energy to the second atomic layer", "definition": "The neutral slab's energy with the B atom there, less that with it in the tenth atomic layer, so it's negative where the shallower site is favoured. There is one B atom to 139 Å² of the face, so neither state is the dilute bulk's. Where a layer has several such sites, the lowest counts.", "eV": {"r²SCAN+rVV10": -0.21, "HSE06-D3(BJ)": -0.17, "rev-vdW-DF2": -0.22, "RPBE": -0.34, "ωB97M-V": -0.13}, "agreement": "The slab's 4 methods with dispersion agree on the sign, and span 0.09 eV, or 43% of r²SCAN+rVV10's value. RPBE, without dispersion, has the same sign as r²SCAN+rVV10."}, {"quantity": "segregation energy to the fourth atomic layer", "definition": "As for the value before, at this site.", "eV": {"r²SCAN+rVV10": -0.63, "HSE06-D3(BJ)": -0.66, "rev-vdW-DF2": -0.58, "RPBE": -0.63, "ωB97M-V": -0.67}, "agreement": "The slab's 4 methods with dispersion agree on the sign, and span 0.09 eV, or 14% of r²SCAN+rVV10's value. RPBE, without dispersion, has the same sign as r²SCAN+rVV10."}, {"quantity": "segregation energy to the sixth atomic layer", "definition": "As for the value before, at this site.", "eV": {"r²SCAN+rVV10": -0.03, "HSE06-D3(BJ)": -0.03, "rev-vdW-DF2": -0.03, "RPBE": -0.03, "ωB97M-V": -0.03}, "agreement": "The slab's 4 methods with dispersion agree on the sign, and span 0.00 eV."}, {"quantity": "segregation energy to the eighth atomic layer", "definition": "As for the value before, at this site.", "eV": {"r²SCAN+rVV10": -0.19, "HSE06-D3(BJ)": -0.2, "rev-vdW-DF2": -0.17, "RPBE": -0.14, "ωB97M-V": -0.21}, "agreement": "The slab's 4 methods with dispersion agree on the sign, and span 0.04 eV, or 21% of r²SCAN+rVV10's value. RPBE, without dispersion, has the same sign as r²SCAN+rVV10."}], "states": {"about": "All of these are r²SCAN+rVV10's, unless a key names another method. An atom's number is its place in the cell, and a bonded neighbour is any atom within about 1.3 times the sum of the covalent radii, which at a saddle can be a mere contact. Bader's charges are left out where their basins were doubtful, and on a slab with covalent bonds between like atoms, where their signs can mislead. Löwdin's are on another scale, and are too positive by the electrons that their orbitals miss, as their mean shows. A slab's gap and edges are those of the whole thin slab at its k-points, surface states and underside included, so they aren't the material's own. Those points omit Γ, so they can overstate even the slab's gap, and serve only to compare states. The dipole is the whole cell's, and is positive where its positive end is on top.", "each": [{"state": "B in the second atomic layer", "formula": "In₅₅BP₆₄H₁₆", "forms_relaxed_by_dft": 1, "bonded_neighbours_Å": {"B12": "P19 1.98, P1 2.05, P4 2.08, P18 2.17"}, "loewdin_charges_e": {"B12": -0.41, "mean of all atoms": 0.03}, "gap_eV": {"r²SCAN+rVV10": 1.41, "HSE06-D3(BJ)": 1.88}, "band_edges_from_the_vacuum_eV": {"r²SCAN+rVV10": {"highest_filled": -5.17, "lowest_empty": -3.76}, "HSE06-D3(BJ)": {"highest_filled": -5.43, "lowest_empty": -3.55}}, "dipole_e_Å": -0.19, "positions_Å": "P1 4.32 2.34 27.03; P4 6.56 4.79 26.78; B12 5.62 3.25 25.74; P18 7.09 1.84 24.97; P19 4.64 4.26 24.34"}, {"state": "B in the fourth atomic layer", "formula": "In₅₅BP₆₄H₁₆", "forms_relaxed_by_dft": 2, "bonded_neighbours_Å": {"B30": "P19 2.03, P22 2.03, P36 2.06, P37 2.07"}, "loewdin_charges_e": {"B30": -0.38, "mean of all atoms": 0.03}, "gap_eV": {"r²SCAN+rVV10": 1.58, "HSE06-D3(BJ)": 2.0}, "band_edges_from_the_vacuum_eV": {"r²SCAN+rVV10": {"highest_filled": -5.07, "lowest_empty": -3.5}, "HSE06-D3(BJ)": {"highest_filled": -5.31, "lowest_empty": -3.31}}, "dipole_e_Å": -0.18, "positions_Å": "P19 4.73 4.73 24.00; P22 7.13 7.13 24.00; B30 5.94 5.93 22.89; P36 7.18 4.69 21.80; P37 4.68 7.18 21.82"}, {"state": "B in the sixth atomic layer", "formula": "In₅₅BP₆₄H₁₆", "forms_relaxed_by_dft": 1, "bonded_neighbours_Å": {"B44": "P50 2.06, P36 2.07, P33 2.08, P51 2.09"}, "loewdin_charges_e": {"B44": -0.36, "mean of all atoms": 0.03}, "gap_eV": {"r²SCAN+rVV10": 1.48, "HSE06-D3(BJ)": 1.9}, "band_edges_from_the_vacuum_eV": {"r²SCAN+rVV10": {"highest_filled": -5.08, "lowest_empty": -3.6}, "HSE06-D3(BJ)": {"highest_filled": -5.32, "lowest_empty": -3.42}}, "dipole_e_Å": -0.2, "positions_Å": "P33 4.79 1.73 21.27; P36 7.20 4.13 21.26; B44 5.97 2.95 20.07; P50 7.14 1.78 18.83; P51 4.73 4.20 18.94"}, {"state": "B in the eighth atomic layer", "formula": "In₅₅BP₆₄H₁₆", "forms_relaxed_by_dft": 2, "bonded_neighbours_Å": {"B60": "P52 2.07, P50 2.07, P68 2.07, P66 2.07"}, "loewdin_charges_e": {"B60": -0.36, "mean of all atoms": 0.03}, "gap_eV": {"r²SCAN+rVV10": 1.55, "HSE06-D3(BJ)": 1.97}, "band_edges_from_the_vacuum_eV": {"r²SCAN+rVV10": {"highest_filled": -5.08, "lowest_empty": -3.53}, "HSE06-D3(BJ)": {"highest_filled": -5.32, "lowest_empty": -3.35}}, "dipole_e_Å": -0.2, "positions_Å": "P50 7.67 1.78 18.27; P52 10.08 4.19 18.28; B60 8.88 2.99 17.10; P66 10.09 1.77 15.94; P68 7.66 4.20 15.94"}, {"state": "B in the tenth atomic layer", "formula": "In₅₅BP₆₄H₁₆", "forms_relaxed_by_dft": 1, "bonded_neighbours_Å": {"B76": "P83 2.07, P68 2.08, P65 2.08, P82 2.09"}, "loewdin_charges_e": {"B76": -0.35, "mean of all atoms": 0.03}, "gap_eV": {"r²SCAN+rVV10": 1.48, "HSE06-D3(BJ)": 1.9}, "band_edges_from_the_vacuum_eV": {"r²SCAN+rVV10": {"highest_filled": -5.08, "lowest_empty": -3.59}, "HSE06-D3(BJ)": {"highest_filled": -5.32, "lowest_empty": -3.41}}, "dipole_e_Å": -0.2, "positions_Å": "P65 4.71 1.80 15.38; P68 7.12 4.21 15.38; B76 5.93 3.00 14.19; P82 7.13 1.78 13.00; P83 4.73 4.21 13.00"}]}, "run_times": ["r²SCAN+rVV10 relaxation in our DFT code, with the learned potential PET-MAD choosing the steps, 7 runs (136 atoms): 149 to 354 s each on 16 vCPUs (AMD EPYC, Intel Xeon).", "r²SCAN+rVV10 single point in our DFT code, with a search for lower electronic states, 7 runs (136 atoms): 226 to 984 s each on 16 vCPUs (AMD EPYC, AMD EPYC 9755, Intel Xeon).", "rev-vdW-DF2 single point in our DFT code, with a search for lower electronic states, 5 runs (136 atoms): 181 to 530 s each on 16 vCPUs (AMD EPYC, AMD EPYC 9755, Intel Xeon, Intel Xeon Platinum 8259CL).", "RPBE single point in our DFT code, with a search for lower electronic states, 5 runs (136 atoms): 120 to 256 s each on 16 vCPUs (AMD EPYC, AMD EPYC 9755, Intel Xeon, Intel Xeon 6975P-C).", "HSE06-D3(BJ) single point in our DFT code, with a search for lower electronic states, 4 runs (136 atoms): 743 to 1,231 s each on 32 vCPUs (AMD EPYC, AMD EPYC 9755).", "ωB97M-V single point in our DFT code, with a search for lower electronic states, 5 runs (136 atoms): 3,101 to 5,792 s each on 32 vCPUs (AMD EPYC, AMD EPYC 9755, Intel Xeon).", "HSE06-D3(BJ) single point in our DFT code, with a search for lower electronic states (136 atoms): 33 s on one H100."]}